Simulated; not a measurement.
{"formula": "C10H16Li4N2O10", "space_group": "P-1", "property": "dielectric response", "method": {"name": "r²SCAN perturbation theory for the field, and r²SCAN+rVV10 finite displacements for the vibrations, at 0 K", "program": "dft"}, "notes": ["Harmonic stretches of bonds to H lie several per cent above the real ones.", "Any group that turns in the real crystal, and would add to the static permittivity, is held here in one orientation.", "The indices and the reflectance, at normal incidence, hold well below the gap and above the vibrations, and the polarisability is by Clausius and Mossotti's relation. A single permittivity is a mean over directions, and the single index and the reflectance follow from the mean electronic permittivity. The principal indices are listed lowest first, and the birefringence is their spread.", "Tensors have x along a and y in the plane of a and b, and a Born tensor is that of the atom at its site's listed position, with a row for each direction of the field. An element's sites are numbered in the structure's order.", "The listed frequencies are harmonic, at Γ and transverse, with each degenerate set given once. Stability away from Γ wasn't calculated.", "The remaining notes are on the crystal's structure and ground state.", "The gap in r²SCAN+rVV10 is typically 20 to 30% too narrow, by our tests."], "caution": "The crystal's structure or ground state is in some doubt; see the notes after the results.", "structure": {"cell": {"a": 5.383, "b": 8.376, "c": 8.357, "alpha": 90.74, "beta": 92.82, "gamma": 111.86}, "sites": [["Li", "2i", 0.0876, 0.3043, 0.408], ["Li", "2i", 0.1112, 0.9143, 0.3583], ["C", "2i", 0.0388, 0.0968, 0.01], ["C", "2i", 0.0261, 0.4267, 0.736], ["C", "2i", 0.1561, 0.3676, 0.877], ["C", "2i", 0.3362, 0.0141, 0.7065], ["C", "2i", 0.379, 0.1716, 0.8142], ["O", "2i", 0.0522, 0.6709, 0.389], ["O", "2i", 0.0016, 0.5682, 0.7533], ["O", "2i", 0.1125, 0.9443, 0.6292], ["O", "2i", 0.4563, 0.3236, 0.4282], ["O", "2i", 0.4692, 0.0328, 0.3025], ["N", "2i", 0.1322, 0.1875, 0.8618], ["H", "2i", -0.0658, 0.6124, 0.014], ["H", "2i", 0.1346, 0.8744, 0.9577], ["H", "2i", 0.1932, 0.1468, 0.1088], ["H", "2i", 0.3661, 0.4571, 0.8886], ["H", "2i", 0.4866, 0.2817, 0.7425], ["H", "2i", 0.6164, 0.3759, 0.4978], ["H", "2i", 0.4847, 0.2243, 0.3794], ["H", "2i", 0.5146, 0.1733, 0.9178]], "relaxed_in": "r²SCAN+rVV10", "starting_structure": "a measured one from the Crystallography Open Database"}, "values": {"static_permittivity": 4.27, "electronic_permittivity": 2.48, "ionic_permittivity": 1.79, "refractive_index": 1.57, "principal_refractive_indices": [1.519, 1.581, 1.619], "birefringence": 0.1, "reflectance_below_the_gap": 0.05, "electronic_polarisability_Å3_per_formula_unit": 27.5, "static_permittivity_tensor": [[4.03, -0.05, -0.01], [-0.05, 4.39, -0.18], [-0.01, -0.18, 4.38]], "electronic_permittivity_tensor": [[2.5, -0.12, 0.04], [-0.12, 2.49, 0.1], [0.04, 0.1, 2.44]], "born_charges_e": [{"site": "Li1", "mean": 1.11, "tensor": [[1.06, 0.04, 0.04], [-0.1, 1.14, -0.04], [-0.04, 0.08, 1.13]]}, {"site": "Li2", "mean": 1.09, "tensor": [[1.19, 0.03, 0.09], [-0.02, 0.97, 0.06], [0.05, 0.08, 1.12]]}, {"site": "C1", "mean": 0.41, "tensor": [[0.26, 0.15, 0.04], [0.17, 0.33, -0.2], [-0.03, -0.17, 0.63]]}, {"site": "C2", "mean": 1.6, "tensor": [[0.9, -0.69, 0.43], [-0.75, 2.01, 0.59], [0.32, 0.69, 1.89]]}, {"site": "C3", "mean": 0.2, "tensor": [[0.16, -0.18, -0.12], [-0.12, 0.77, 0.05], [0, -0.04, -0.32]]}, {"site": "C4", "mean": 1.63, "tensor": [[2.71, -0.09, 0.3], [-0.13, 1.17, 0.64], [0.34, 0.72, 1.02]]}, {"site": "C5", "mean": 0.26, "tensor": [[0.76, -0.01, 0], [-0.1, -0.21, 0.01], [-0.08, -0.1, 0.23]]}, {"site": "O1", "mean": -1.43, "tensor": [[-0.93, 0.14, -0.12], [0.06, -1.42, -0.68], [-0.21, -0.53, -1.93]]}, {"site": "O2", "mean": -1.33, "tensor": [[-1.02, 0.56, -0.11], [0.73, -1.87, 0.04], [0.07, -0.28, -1.1]]}, {"site": "O3", "mean": -1.38, "tensor": [[-1.74, -0.42, -0.59], [-0.17, -1.12, -0.42], [-0.38, -0.46, -1.29]]}, {"site": "O4", "mean": -1.1, "tensor": [[-1.07, 0.12, 0.11], [0.13, -1.2, -0.08], [0.03, -0.18, -1.04]]}, {"site": "O5", "mean": -1.42, "tensor": [[-2.29, 0.63, 0.23], [0.34, -1.16, -0.29], [0.01, -0.29, -0.81]]}, {"site": "N", "mean": -0.85, "tensor": [[-0.87, 0.08, -0.04], [0.15, -0.9, -0.01], [0, 0.09, -0.79]]}, {"site": "H1", "mean": 0.12, "tensor": [[0.06, 0.05, -0.03], [0.04, 0.07, 0.06], [-0.02, 0.11, 0.22]]}, {"site": "H2", "mean": -0.02, "tensor": [[-0.16, 0.03, 0.07], [0.04, 0.06, 0.03], [0.1, 0, 0.05]]}, {"site": "H3", "mean": -0.05, "tensor": [[0, -0.1, -0.02], [-0.08, -0.03, 0], [-0.13, -0.07, -0.12]]}, {"site": "H4", "mean": -0.01, "tensor": [[-0.05, 0.02, 0], [-0.11, -0.12, 0.05], [-0.08, 0.05, 0.13]]}, {"site": "H5", "mean": 0.06, "tensor": [[0.11, -0.03, 0.03], [0.06, 0.02, 0.02], [0.06, 0.04, 0.06]]}, {"site": "H6", "mean": 0.47, "tensor": [[0.52, 0.06, 0.08], [0.06, 0.39, -0.08], [0.15, -0.05, 0.52]]}, {"site": "H7", "mean": 0.69, "tensor": [[0.51, -0.43, -0.23], [-0.26, 1.02, 0.31], [-0.16, 0.36, 0.53]]}, {"site": "H8", "mean": -0.05, "tensor": [[-0.13, 0.04, -0.18], [0.06, 0.09, -0.07], [-0.02, -0.03, -0.11]]}], "infrared_active_frequencies_cm-1": [75, 89, 110, 125, 136, 143, 172, 177, 198, 231, 262, 280, 297, 368, 380, 403, 428, 434, 469, 484, 497, 510, 548, 559, 584, 608, 624, 714, 739, 773, 800, 914, 936, 946, 986, 991, 1129, 1134, 1240, 1284, 1306, 1340, 1357, 1382, 1405, 1419, 1450, 1478, 1489, 1603, 1627, 1712, 2955, 2972, 2989, 3063, 3071, 3076, 3302, 3715], "permittivity_that_each_adds": [0.23, 0.14, 0.03, 0.03, 0.03, 0.02, 0.13, 0.05, 0.02, 0.06, 0.02, 0.06, 0.08, 0.04, 0.19, 0.03, 0.04, 0.01, 0.07, 0.01, 0.0, 0.08, 0.02, 0.01, 0.07, 0.02, 0.03, 0.02, 0.01, 0.04, 0.0, 0.01, 0.01, 0.0, 0.0, 0.0, 0.0, 0.01, 0.0, 0.0, 0.0, 0.0, 0.01, 0.0, 0.03, 0.01, 0.0, 0.0, 0.0, 0.04, 0.02, 0.02, 0.0, 0.0, 0.0, 0.0, 0.0, 0.0, 0.02, 0.0], "other_optical_frequencies_cm-1": [61, 92, 98, 102, 113, 146, 160, 174, 193, 199, 211, 237, 244, 282, 315, 326, 371, 401, 423, 453, 481, 483, 495, 512, 543, 574, 590, 614, 646, 721, 743, 782, 932, 934, 970, 988, 995, 1070, 1104, 1137, 1190, 1282, 1292, 1340, 1354, 1373, 1412, 1424, 1435, 1453, 1467, 1488, 1611, 1617, 1693, 2954, 2958, 2991, 3053, 3061, 3071, 3312, 3714], "highest_polar_longitudinal_frequency_cm-1": 3721}, "ground_state": {"method": "r²SCAN+rVV10", "program": "dft", "energy_above_hull_meV_per_atom": 122, "magnetic_order": "none"}, "notes_on_the_results": {"notes": ["Of the 1.79 that the ions add to the mean permittivity, 0.23 comes from the vibration at 75 cm⁻¹ (kinetic energy 67% O and 20% C) and 0.19 from that at 380 cm⁻¹ (55% Li, 24% O and 10% C). The polar vibrations' mean frequency, weighted by what each adds and taken over inverse squares, is 150 cm⁻¹.", "The lowest optical vibration's kinetic energy is 47% O, 30% C and 10% H, and the highest one's 94% H.", "The structure's symmetry forbids piezoelectricity.", "The remaining notes are on the crystal's structure and ground state.", "The crystal's relaxation moved far from the starting structure.", "Its volume ends 8% smaller than in the measured structure from which it began."], "on_the_method": {"known_error": "In our tests against measurements, in r²SCAN, electronic permittivities of main-group and closed-shell compounds were typically 4% too high (65 crystals), and static ones under 20 were 4% off (85, mostly measured at room temperature), but no tested crystal was molecular or hydrogen-bonded."}}, "run_times": {"this_property": ["r²SCAN+rVV10 finite-difference Γ-point phonons with their ground state (42 atoms, 32 k-points): 15 min on 16 vCPUs (Intel Xeon).", "r²SCAN DFPT permittivity and Born charges with their ground state (42 atoms, 32 k-points, further k-points of its own for the field's response): 25 s on 16 vCPUs (Intel Xeon).", "Together these used 4.1 vCPU-hours."]}}